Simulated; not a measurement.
{"material": "amorphous Al₅₀Bi₅₀ oxide", "nominal_atomic_percent": {"Al": 20.0, "Bi": 20.0, "O": 60.0}, "how_its_cells_were_made": "The learned potential PET-MAD-S 1.6 cooled 6 melts of about 100 atoms (starting temperature 3700 to 3900 K) at 81 to 85 K/ps, with its pressure corrected to DFT's, to 45% of their starting temperature, and then to 300 K in a few ps. VASP, in r²SCAN+rVV10 without spin, then relaxed each glass's atoms and volume at 0 K. Springs kept the hot anions from pairing. So fast a quench leaves more disorder than a real glass has, and the composition may really crystallise or unmix.", "cell": "Number 2 of 6. One cell's values scatter about the glass's.", "atoms_in_the_cell": {"Al": 20, "Bi": 20, "O": 60}, "structure": {"method": "A learned potential's quench, last relaxed in r²SCAN+rVV10 by our DFT code.", "cubic_cell_side_angstrom": 11.488, "positions_angstrom": {"Al": [[2.38, 0.36, 7.2], [8.76, 8.33, 6.88], [9.12, 5.16, 9.84], [0.27, 5.76, 9.41], [10.06, 0.68, 10.77], [6.64, 4.1, 10.77], [1.98, 4.48, 1.91], [1.69, 1.03, 10.11], [0.82, 10.06, 0.08], [2.03, 1.03, 4.32], [2.6, 9.57, 5.53], [10.88, 3.65, 0.1], [10.93, 5.74, 6.34], [2.67, 0.44, 1.42], [4.78, 5.56, 1.21], [2.53, 7.17, 11.2], [3.75, 10.31, 10.66], [0.59, 7.36, 1.57], [9.67, 10.53, 1.76], [0.81, 9.98, 3.13]], "Bi": [[8.46, 6.68, 0.99], [5.51, 7.87, 10.26], [6.04, 9.03, 5.39], [5.6, 2.13, 4.77], [10.39, 11.27, 6.2], [7.96, 2.79, 7.36], [6.73, 10.42, 1.34], [4.21, 8.62, 2.38], [6.41, 6.03, 7.55], [4.78, 2.38, 1.01], [9.79, 7.65, 4.02], [2.49, 7.32, 7.84], [8.34, 2.49, 1.8], [2.15, 6.66, 4.46], [6.32, 5.33, 3.91], [3.0, 3.69, 6.37], [11.2, 3.62, 3.92], [5.07, 2.05, 9.06], [7.41, 10.71, 8.78], [11.29, 2.77, 8.07]], "O": [[9.98, 2.12, 0.31], [1.83, 6.41, 9.82], [6.13, 2.45, 2.77], [0.42, 1.71, 4.36], [9.49, 3.88, 8.64], [7.39, 5.54, 9.89], [0.65, 0.13, 7.17], [1.72, 4.32, 3.69], [6.78, 0.88, 7.62], [4.0, 10.9, 0.82], [8.55, 0.39, 2.02], [8.23, 6.33, 3.14], [1.97, 10.75, 10.4], [6.92, 3.1, 9.21], [1.12, 8.27, 2.98], [10.44, 6.95, 1.82], [3.2, 10.34, 6.94], [0.46, 3.78, 1.44], [3.86, 8.69, 4.63], [5.86, 8.49, 0.9], [4.7, 6.89, 8.37], [4.88, 3.63, 10.65], [4.73, 6.56, 2.69], [3.09, 5.92, 6.34], [3.03, 1.23, 2.91], [3.47, 8.59, 10.48], [7.11, 3.56, 5.14], [10.22, 6.49, 9.73], [2.6, 1.37, 8.65], [9.34, 4.66, 0.1], [7.31, 7.92, 7.79], [9.49, 9.82, 7.52], [5.93, 9.65, 3.28], [11.45, 1.19, 9.82], [5.35, 10.39, 9.91], [1.07, 8.34, 0.18], [0.58, 5.87, 7.66], [9.69, 1.4, 7.42], [8.49, 0.19, 10.23], [0.0, 6.16, 4.69], [1.87, 6.18, 1.25], [8.2, 8.88, 5.25], [1.51, 8.23, 5.86], [10.76, 3.99, 6.08], [1.4, 10.71, 1.65], [9.58, 6.87, 6.36], [0.19, 4.11, 10.08], [10.66, 10.74, 0.24], [6.44, 5.08, 0.89], [2.89, 1.39, 5.81], [6.1, 6.84, 5.44], [1.75, 10.71, 4.43], [3.71, 4.19, 1.61], [10.59, 10.12, 3.16], [4.35, 3.81, 4.76], [2.35, 1.6, 0.13], [8.49, 9.24, 1.47], [4.77, 3.33, 7.44], [4.18, 6.48, 11.38], [6.98, 2.53, 0.26]]}}, "density": {"method": "The volume that VASP's r²SCAN+rVV10 gave after the learned potential's quench.", "known_error": "It was 4% from the measured density (root mean square) in 45 oxide glasses and dense films.", "g_per_cm3": 6.22}, "thermal_conductivity": {"method": "Calculated by the harmonic theory of Allen and Feldman, in r²SCAN+rVV10 without spin, by our plane-wave PAW DFT code. That relaxed the cell's atoms again at its volume, to 0.003 eV/Å, and found its force constants by perturbation theory, at 500 eV and Γ. They were interpolated to 4×4×4 wavevectors, with the long-ranged forces of the Born charges. A mode's diffusivity sums its couplings to the others by the heat flux, and we gave that sum's delta function a Gaussian's standard deviation of 1.1 meV, which is four spacings of the lower half of the modes. The modes have Bose–Einstein statistics, and the structure is frozen at every temperature. Anharmonicity, the long free paths of sound waves, any electrons' heat and a film's interfaces are left out.", "known_error": "It usually reads low, and it failed its check on films. For about 55 bulk oxide glasses at room temperature, it gave a median 0.8 of the measured value, and 0.65 to 1.1 for eight in ten. About a quarter of those were measured as diffusivities, which we multiplied by our own heat capacities. For 19 oxide and nitride films the median was 0.8 too, but that range was 0.5 to 1.6, and it predicted the changes between one laboratory's films no better than assuming none. In–Zn and In–Ga–Zn oxides read 0.45 to 0.75, and no oxide of Hf or Zr could be checked. Other temperatures are nearly unchecked, and the cold values can be much lower still, as Si₃N₄'s was at 100 K.", "at_300_k_w_per_m_k": 0.59, "along_x_y_and_z_at_300_k_w_per_m_k": [0.597, 0.528, 0.644], "by_temperature_w_per_m_k": {"100 K": 0.29, "150 K": 0.404, "200 K": 0.488, "250 K": 0.547, "300 K": 0.59, "400 K": 0.642, "500 K": 0.672, "600 K": 0.69}}, "dielectric_response": {"method": "Perturbation theory in r²SCAN+rVV10 by our DFT code, on a shifted 2×2×2 mesh, with the ions' part from the harmonic modes at Γ. One soft mode can dominate that part in a cell.", "known_error": "These weren't themselves checked against measurements. In 356 oxide cells both constants were a median 2% above those of a method in VASP, whose static constant erred by about 25% against measured oxides. That one was 1.6 to 1.8 times too high for five of nine films with much La or Zr, and only 0.4 to 0.6 of the four highest measured constants, those of Nb₂O₅, SrTa₂O₆, LaLuO₃ and a bismuth borate.", "electronic_dielectric_constant": 4.03, "static_dielectric_constant": 17.9, "mean_born_charges_e": {"Al": 2.82, "Bi": 3.77, "O": -2.2}}, "run_times": ["r²SCAN+rVV10 relaxation, perturbation theory with a field and Allen–Feldman sums in our DFT code (100 atoms): 394 s on 16 vCPUs (AMD EPYC)."]}